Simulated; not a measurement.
{"formula": "Zr3Zn4", "space_group": "I4/mmm", "property": "relaxed structure and formation energy", "method": {"name": "r²SCAN", "program": "dft", "known_error": "On alloys and other crystals with few anions or none in our tests, it missed measured formation enthalpies by 0.05 eV per atom and volumes by 1.5% on average. Its competing phases and elements may have used any of our builds. Put on one zero, their energies agreed within 0.13 meV per atom in nine of ten, but about one magnetic run in fifty ended in another state."}, "notes": ["A learned potential took the relaxation's first steps, and DFT finished it. No distortion of lower symmetry was looked for, except any that an order of spins or orbitals brings, so the crystal may be unstable against one.", "The hull is built from a list of measured and predicted phases of these elements, in the same method. Most of those were relaxed by a learned potential and then loosely by DFT, which in a few left the potential's cell as it was.", "In our tests the cohesive energies of 22 transition metals missed by 0.4 eV per atom on average, and a compound carries its elements' errors in proportion.", "The states at the Fermi level are averaged over about 0.1 eV.", "A label such as Zr1 counts that element's sites, in the structure's order.", "The formation energy is relative to ω-Zr (lower in r²SCAN than its usual form) and hcp Zn.", "Our list of phases has no other structure of this formula, so none was compared."], "structure": {"cell": {"a": 3.051, "c": 26.763}, "sites": [["Zr", "2a", 0, 0, 0], ["Zr", "4e", 0, 0, 0.2939], ["Zn", "4e", 0, 0, 0.1289], ["Zn", "4e", 0, 0, 0.4264]], "relaxed_in": "r²SCAN", "before_relaxation": {"source": "a calculated one from the Alexandria database", "space_group": "I4/mmm", "cell": {"a": 3.063, "c": 27.191}, "sites": [["Zr", "2a", 0, 0, 0], ["Zr", "4e", 0, 0, 0.2933], ["Zn", "4e", 0, 0, 0.1304], ["Zn", "4e", 0, 0, 0.4268]]}}, "values": {"formation_energy_eV_per_atom": -0.211, "energy_above_hull_meV_per_atom": 133, "cohesive_energy_eV_per_atom": 3.49, "band_gap_eV": 0.0, "states_at_fermi_level_per_eV_per_atom": 0.56, "unenhanced_sommerfeld_coefficient_mJ_per_K2_per_mol_of_atoms": 1.33, "density_g_per_cm3": 7.13, "volume_Å3_per_atom": 17.8, "magnetic_order": "none", "dimensions_of_bonding": 3, "is_polar": false, "nearest_neighbours_Å": {"Zn–Zn": 2.62, "Zr–Zn": 2.92}, "neighbours": {"Zr1": "8 Zn at 2.92 Å and 4 Zr at 3.05 Å", "Zr2": "4 Zn at 2.99 Å and 8 Zr (4 at 3.05 and 4 at 3.19 Å)", "Zn1": "8 Zn (4 at 2.62 and 4 at 3.05 Å) and 4 Zr at 2.99 Å", "Zn2": "8 Zn (4 at 2.62 and 4 at 3.05 Å) and 4 Zr at 2.92 Å [distorted cuboctahedron]"}, "lowest_mixture_of_other_formulas": [{"formula": "ZrZn", "space_group": "Pm-3m", "share_of_atoms": 0.571, "formation_energy_eV_per_atom": -0.322, "structure_is_from": "the Materials Project"}, {"formula": "ZrZn2", "space_group": "Fd-3m", "share_of_atoms": 0.429, "formation_energy_eV_per_atom": -0.374, "structure_is_from": "the Materials Project"}], "energy_above_that_mixture_meV_per_atom": 133}, "notes_on_the_results": {"notes": ["No lower state came from starting with parallel or opposed spins. The first, coarse run had moments, which died in the relaxation."]}, "run_times": {"relaxation_and_ground_state": ["The learned potential PET-MAD, first guess at the structure, which DFT may not use (7 atoms): 16 s on 4 vCPUs (AMD EPYC).", "r²SCAN single point, 9 runs: from 11 s (7 atoms, 392 k-points, light settings) to 36 s (14 atoms, 128 k-points, spin-polarised, light settings) on 4 vCPUs (Intel Xeon), summing to 3.2 min.", "r²SCAN single point (14 atoms, 196 k-points, spin-polarised, light settings): 22 s on 16 vCPUs (Intel Xeon).", "r²SCAN relaxation, 3 runs (7 atoms): from 6 s to 17 s (both of those: 288 k-points, spin-polarised, 6 steps) on 16 vCPUs (Intel Xeon), summing to 35 s.", "r²SCAN single point with band energies (7 atoms, 324 k-points, bands at 198 k-points): 26 s on 4 vCPUs (Intel Xeon).", "Together these used 31 vCPU-minutes."]}}